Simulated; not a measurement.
{"formula": "GdPdSb", "space_group": "P6_3mc", "property": "magnetic ground state among collinear orders", "method": {"name": "r²SCAN", "program": "dft", "known_error": "On compounds whose moments are Gd's in our tests, it told rightly whether a magnet has a net moment or is an antiferromagnet in 74 of 88, and gave a net moment to 14 of the 68 antiferromagnets. Its competing phases and elements may have used one too. Put on one zero, their energies agreed within 0.13 meV per atom in nine of ten, but about one magnetic run in fifty ended in another state."}, "notes": ["The moments are spins alone, and a site's is that within a sphere whose radius is about 0.4 of its atom's shortest bond.", "The values with spin–orbit coupling rest on a further run, with no atom moved and the spins started along c. All the others leave it out.", "A real form can lie above another if it is made at high pressure or temperature. DFT can also misrank two forms, as r²SCAN puts rutile above anatase, and hcp Co above bcc.", "r²SCAN can choose the wrong magnetic order in a metal."], "caution": "Some of these results are doubtful; see the notes after them.", "values": {"magnetic_order": "antiferromagnetic", "kind_of_order_is_decided_in_this_method": false, "net_moment_μB_per_formula_unit": 0.0, "site_moments_μB": {"Gd": [7.07, -7.07]}, "with_spin_orbit": {"sizes_of_spin_moments_μB": {"Gd": 7.04}}, "without_it_on_the_same_k_points": {"sizes_of_spin_moments_μB": {"Gd": 7.07}}, "list_of_orders": [{"order": "the ground state's order (spins opposed in none of the Gd–Gd pairs at 3.76 Å and 2/3 at 4.60 Å)", "energy_meV_per_magnetic_atom": -3.1}, {"order": "parallel spins", "energy_meV_per_magnetic_atom": 0}, {"order": "spins opposed in half of the Gd–Gd pairs at 3.76 Å and none at 4.60 Å", "energy_meV_per_magnetic_atom": 1.1}, {"order": "spins opposed in half of the Gd–Gd pairs at 3.76 Å and 2/3 at 4.60 Å", "energy_meV_per_magnetic_atom": 1.7}, {"order": "spins opposed in all of the Gd–Gd pairs at 3.76 Å and none at 4.60 Å", "energy_meV_per_magnetic_atom": 2.9}]}, "structure": {"cell": {"a": 4.595, "c": 7.511}, "sites": [["Gd", "2a", 0, 0, 0], ["Pd", "2b", "1/3", "2/3", 0.1719], ["Sb", "2b", "1/3", "2/3", 0.7732]], "relaxed_in": "r²SCAN", "starting_structure": "a calculated one from the Materials Project"}, "measured": ["The measured magnetic order is antiferromagnetic, down to 4.2 K, by magnetic susceptibility and resistivity (Malik and Adroja, Physical Review B, 1991).", "A real order can be non-collinear, or repeat over a longer distance than any of the few arrangements that are calculated."], "ground_state": {"method": "r²SCAN", "program": "dft", "energy_above_hull_meV_per_atom": 43}, "notes_on_the_results": {"notes": ["By their coarse meshes of k-points, the list's energies can be several meV off.", "The crystal lies 43 meV per atom above another structure of this formula, one built by analogy with a form of YPdSb, in space group F-43m.", "The magnetic order is undecided, since the lowest states are too close to rank with confidence. One of them has a net moment of 7.0 μB per formula unit, and the values are for another. Spins are parallel out to 3.76 Å, and opposed in 2/3 of the Gd–Gd pairs at 4.60 Å and in 2/3 at 5.93 Å. The spins form alternating (100) layers, 4.0 Å apart.", "This is the lowest state found from six collinear starts. The list's distances and energies, per Gd, are from rougher runs with fewer k-points, on the structure relaxed from parallel spins. With the full k-points, and relaxed only where that promised a gain, this state lies 2.9 meV per Gd below parallel spins. Relaxing this order promised next to no gain, so its structure is the one to which the parallel start relaxed. The list leaves out further states, from +4.0 up."]}}